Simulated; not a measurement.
{"film": "amorphous In–Ga–Zn oxide (In:Ga:Zn = 3:1:1)", "defect": "an oxygen vacancy", "method": "Plane-wave PAW DFT in VASP 6.6.1, with the potentials In_d, Ga_d_GW, Zn, O and H, at 450 eV, in a periodic amorphous cell of about 72 metal atoms, made self-consistent at the one k-point (¼, ¼, ¼). Each run begins with a rough one in PBEsol, which in a charged cell gives a BRMIX warning, as it starts from neutral atoms. Every run is a single point at a structure that r²SCAN relaxed in our DFT code, in a cell that a learned potential had quenched. A defect's structure is a minimum from a search about one site. It needn't be the lowest there, nor its charge the stable one. The cell has one defect for about 100 O, and a uniform background cancels any charge. Its O are matched to the perfect film's by the least movement, which also names any vacant site, and a distance from the defect is from the nearest of that site and its H. The O K edge is the absorption of X-rays by one O's 1s electron, in the dipole approximation, as the mean of three polarisations. The cell is made self-consistent, without spin, with a whole 1s electron or half of one taken from that O and from the cell, in the meta-GGA r²SCAN or LAK. With that density held, the empty levels are found at four special k-points. A line's energy is its level, plus the cost in total energy of the whole hole in the same functional, plus one constant for each method, which puts crystalline ZnO's highest peak at 537.6 eV, the median of seven published spectra, which span 1.1 eV. Lines are Gaussians, 1 eV wide at half height, and there are no vibrations or excitations of a second electron. Everything is for 528 to 548 eV. The edge is where the cross-section first reaches 0.25 Mb, the mean energy is weighted by it, and a peak is a maximum that stands out by 3% of the highest. An initial-state shift is the depth of r²SCAN's 1s level with no hole, less the mean in the perfect cell. For that, the levels of the half of the atoms that lie furthest from the defect are aligned with the perfect cell's. The O is the hydroxyl's, or at a vacancy the one within 4 Å whose level the vacancy changes most, up or down. It's compared with the O at the same site of the perfect film. A film's spectrum would be the mean over all its O. In, Ga and Zn count as bonded to O within 2.65, 2.35 and 2.5 Å, and to H within 2.45, 2.2 and 2.25, and H to O within 1.3.", "film's_making": "The film is modelled by 8 cubic, periodic and stoichiometric cells of 168 atoms, with no surface and no hydrogen of their own. A learned potential cooled each from a melt, at 10 K/ps from 1,900 to 700 K, at no pressure. r²SCAN relaxed the cells to zero pressure, though a cube keeps a shear stress of about 1 GPa, and aged them: it put a vacancy (neutral, and +2) or a proton at each O, or a hydride beside each metal atom, relaxed, undid that and relaxed again, and kept any form that was over 0.04 eV lower with no O–O or metal–metal bond. A wider search can still find lower ones. A sputtered or ALD film isn't made so, and its structure may differ.", "known_errors": "At three sites in r²SCAN with a whole hole, a 3×3×3 mesh in place of the four k-points changed the cross-section by 1% on average, and moved the edge and peaks by at most 0.1 eV, though a faint peak can come or go. No larger cell was tried, and no second code has repeated a spectrum.", "lab_check": "Six measured peaks of crystalline β-Ga₂O₃, In₂O₃ and Mg(OH)₂ were compared with our nearest ones. On the scale that we had fixed beforehand, from the highest peaks of ZnO and MgO, r²SCAN's with a whole hole were 1.0 eV off on average, or 30% of the peaks' spacing, which misses our bar of 15%. That matched different peaks of MgO, so after seeing the spectra we set the scale here on ZnO alone. On it the miss is 0.5 eV (15%) with a whole hole in either functional, which is no fresh test. Half a hole does as well on the oxides, but gives no separate first peak in the hydroxide. The heights weren't checked, and we found no measured spectrum of a film like these or of a defect.", "series": "O K edges: oxygen vacancies in amorphous In–Ga–Zn oxide (In:Ga:Zn = 3:1:1)", "cell": {"name": "cell 7, site 115", "atoms_with_no_defect": "In42 Ga14 Zn14 O98", "side_Å": 12.91, "film's_density_g/cm³": 6.27}, "charge": "0", "metals_about_the_vacant_site_in_the_perfect_film": "In2GaZn", "atoms_within_4_Å_of_the_defect_or_described_below,_by_their_numbers_in_this_cell,_xyz_in_Å": "the vacant site: 0.00 0.00 0.00; Ga 47: -0.68 -1.24 -0.28; In 8: 0.95 1.22 1.34; In 39: 1.33 0.01 -1.77; Zn 64: -1.51 1.86 -0.97; O 152: -0.02 -1.51 -2.16; O 139: 2.43 1.02 -0.24; O 116: -0.51 0.44 2.57; O 129: 0.05 2.73 0.17; O 76: -2.58 1.01 0.39; O 77: -0.14 1.58 -2.32; O 151: -2.43 -1.34 -0.98; O 91: -0.52 -2.98 0.46; Ga 50: -2.28 0.50 2.14; O 95: 2.16 -0.21 2.34; O 154: 2.32 -2.24 -0.54; In 1: 3.40 -0.80 0.80; O 159: -2.91 -1.27 1.94; In 25: 1.08 3.27 -1.65; In 15: 0.69 -0.76 3.84; In 40: -2.08 -1.58 -3.01", "about_this_form": ["In r²SCAN this form's highest filled level lies over the conduction edge or within 0.3 eV of it, so in a larger cell the band may take its electrons."], "O": "atom 151", "is": "the most changed O within 4 Å", "neighbours_(and_how_many_O_each_metal_has)": "Ga at 1.88 Å (3 O), In at 2.07 Å (5 O), In at 2.10 Å (6 O)", "from_the_defect_Å": 2.94, "in_the_perfect_film": "Ga at 1.82 Å (4 O), In at 2.09 Å (6 O), In at 2.09 Å (5 O)", "moved_from_there_Å": 0.2, "initial-state_shift_in_r²SCAN_eV": -0.28, "of_which_the_change_from_the_perfect_film_eV": -0.36, "absorption_in_the_perfect_film": {"cross-section_in_Mb_at_every_0.5_eV_from_528_eV": {"r²SCAN, whole hole": "0.00 0.00 0.00 0.00 0.00 0.01 0.03 0.09 0.23 0.44 0.74 1.01 1.07 0.85 0.57 0.47 0.56 0.69 0.74 0.76 0.85 0.91 0.88 0.78 0.66 0.57 0.56 0.56 0.52 0.47 0.40 0.33 0.28 0.27 0.28 0.27 0.26 0.29 0.30 0.29 0.29", "r²SCAN, half a hole": "0.00 0.00 0.00 0.00 0.01 0.03 0.07 0.14 0.25 0.41 0.65 0.86 0.96 0.88 0.68 0.61 0.68 0.73 0.75 0.81 0.92 1.04 1.12 1.07 0.87 0.75 0.75 0.74 0.70 0.62 0.50 0.40 0.36 0.36 0.34 0.31 0.33 0.33 0.32 0.32 0.33", "LAK, whole hole": "0.00 0.00 0.00 0.00 0.00 0.01 0.03 0.10 0.23 0.45 0.75 1.01 1.05 0.80 0.54 0.46 0.55 0.67 0.72 0.74 0.82 0.87 0.85 0.75 0.65 0.57 0.55 0.56 0.52 0.45 0.38 0.32 0.28 0.27 0.27 0.26 0.25 0.28 0.30 0.29 0.29"}, "peaks_in_eV_(and_Mb)": {"r²SCAN, whole hole": "533.8 (1.08), 538.6 (0.91)", "r²SCAN, half a hole": "534.0 (0.96), 539.1 (1.12)", "LAK, whole hole": "533.8 (1.07), 538.6 (0.87)"}, "edge_eV": {"r²SCAN, whole hole": 532.06, "r²SCAN, half a hole": 532.0, "LAK, whole hole": 532.05}, "mean_energy_eV": {"r²SCAN, whole hole": 538.53, "r²SCAN, half a hole": 538.85, "LAK, whole hole": 538.52}}, "absorption_with_the_defect": {"cross-section_in_Mb_at_every_0.5_eV_from_528_eV": {"r²SCAN, whole hole": "0.00 0.00 0.00 0.00 0.03 0.08 0.17 0.28 0.42 0.67 0.82 0.68 0.50 0.44 0.42 0.44 0.53 0.66 0.78 0.86 0.91 0.93 0.90 0.83 0.68 0.59 0.57 0.55 0.51 0.46 0.40 0.34 0.33 0.35 0.34 0.32 0.32 0.31 0.31 0.31 0.34", "r²SCAN, half a hole": "0.00 0.00 0.01 0.04 0.09 0.15 0.22 0.31 0.51 0.76 0.81 0.68 0.55 0.49 0.47 0.48 0.54 0.66 0.77 0.87 0.94 1.01 1.14 1.09 0.91 0.81 0.76 0.72 0.65 0.56 0.46 0.42 0.42 0.41 0.41 0.39 0.37 0.35 0.35 0.38 0.40", "LAK, whole hole": "0.00 0.00 0.00 0.01 0.03 0.09 0.17 0.28 0.43 0.69 0.81 0.65 0.48 0.44 0.41 0.42 0.52 0.64 0.75 0.82 0.88 0.89 0.86 0.79 0.67 0.59 0.56 0.53 0.49 0.44 0.39 0.34 0.33 0.35 0.33 0.31 0.31 0.31 0.31 0.32 0.34"}, "peaks_in_eV_(and_Mb)": {"r²SCAN, whole hole": "533.0 (0.82), 538.4 (0.93)", "r²SCAN, half a hole": "532.8 (0.82), 539.1 (1.15)", "LAK, whole hole": "532.9 (0.82), 538.3 (0.90)"}, "edge_eV": {"r²SCAN, whole hole": 531.37, "r²SCAN, half a hole": 531.18, "LAK, whole hole": 531.38}, "mean_energy_eV": {"r²SCAN, whole hole": 538.68, "r²SCAN, half a hole": 538.83, "LAK, whole hole": 538.68}}, "change_from_the_perfect_film_eV": {"edge": {"r²SCAN, whole hole": -0.69, "r²SCAN, half a hole": -0.82, "LAK, whole hole": -0.67}, "mean energy": {"r²SCAN, whole hole": 0.16, "r²SCAN, half a hole": -0.02, "LAK, whole hole": 0.16}}, "run_times": ["r²SCAN ground state, with core levels and field gradients, in VASP, 2 runs (167 to 168 atoms): 625 to 1,269 s each on 16 vCPUs (AMD EPYC, Intel Xeon).", "r²SCAN single point with a core hole, and its absorption at that density, in VASP, 2 runs (167 to 168 atoms): 1,790 to 2,854 s each on 16 vCPUs (AMD EPYC, Intel Xeon).", "r²SCAN single point with half a core hole, and its absorption at that density, in VASP, 2 runs (167 to 168 atoms): 2,595 to 3,053 s each on 16 vCPUs (AMD EPYC, Intel Xeon).", "LAK single point with a core hole, and its absorption at that density, in VASP, 2 runs (167 to 168 atoms): 1,951 to 3,129 s each on 16 vCPUs (AMD EPYC).", "LAK ground state, with core levels and field gradients, in VASP, 2 runs (167 to 168 atoms): 675 to 808 s each on 16 vCPUs (AMD EPYC, Intel Xeon)."]}